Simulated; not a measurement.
{"formula": "EuMg2Sb2", "space_group": "P-3m1", "property": "a calculation that gave no result", "of": "relaxed structure and ground state", "method": {"name": "PBEsol", "program": "VASP 6.6.1", "in_general": "The crystal is relaxed with density functional theory in VASP, a plane-wave PAW code, using PBEsol, a GGA functional, with spin. DFT starts from a learned potential's guess (PET-MAD or PET-OMat) where that lies near the starting structure, and from the starting structure too where the guess goes far. A few collinear magnetic orders are tried wherever a moment survives, and the relaxation keeps the starting symmetry unless such an order lowers it. All this is at 0 K, for perfectly ordered crystals, without zero-point energy, spin–orbit coupling, a Hubbard U or long-range dispersion forces. VASP gives the energies, forces and stresses, and our own optimiser moves the atoms and the cell, with the stress corrected for the finite cutoff."}, "notes": ["Its times may leave out other runs that it had begun."], "structure": {"relaxed_in": null, "starting_structure": "a measured one from the Crystallography Open Database", "before_relaxation": {"space_group": "P-3m1", "cell": {"a": 4.695, "c": 7.724}, "sites": [["Eu", "1a", 0, 0, 0], ["Mg", "2d", "1/3", "2/3", 0.3692], ["Sb", "2d", "1/3", "2/3", 0.7471]]}}, "notes_on_the_results": {"notes": ["The electrons did not reach self-consistency."]}, "run_times": {"this_calculation": ["VASP, PBEsol single point, 9 runs (spin-polarised): from 2.4 min (5 atoms, 36 k-points, light settings) to 7.3 min (10 atoms, 225 k-points) on 16 vCPUs, summing to 40 min.", "VASP, PBEsol single point (20 atoms, 72 k-points, spin-polarised, light settings): 19 min on 32 vCPUs (AMD EPYC).", "The learned potential PET-OMat, finite-difference Hessian to precondition DFT's relaxation (5 atoms): 9 s on 4 vCPUs (AMD EPYC).", "VASP, PBEsol relaxation (5 atoms, 196 k-points, spin-polarised, 7 steps): 7.5 min on 16 vCPUs (AMD EPYC).", "VASP, PBEsol single point with band energies, with its SCF unconverged, 2 runs (5 atoms, 450 k-points, spin-polarised): 9.9 to 17 min each on 16 vCPUs (AMD EPYC).", "VASP, check of an input that wasn't run, unfinished: 2 s on 16 vCPUs (AMD EPYC).", "Together these used 30 vCPU-hours."]}}